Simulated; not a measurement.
{"formula": "BaLaAgSe2S", "space_group": "Cmcm", "property": "point defect", "of": {"defect": "Gd on La's site"}, "method": {"name": "r²SCAN+rVV10 supercell at one k-point, searched from several starting structures in PBEsol, corrected for its size, and set against HSE06's band edges, with the 4f electrons of Gd held in the core, as many as Gd³⁺ has, but put in the valence for a final correction to the energy", "program": "VASP 6.6.1, with our DFT code for the band edges and the permittivity, and pydefect 0.10.1 for the correction", "known_error": "This sort of defect wasn't checked systematically, but donors' levels deeper than 0.1 eV were 0.4 eV from measured ones on average, and anion vacancies' 0.6 eV; any level at which the 4f shell of Gd gains or loses an electron is missing, and so is any charge that needs one; formation energies were 0.5 eV off for Schottky and Frenkel pairs, nearly all in halides, and a like calculation of neutral oxygen vacancies was 0.8 eV off. The correction for Gd's 4f electrons hasn't been checked against measurement."}, "notes": ["Charges from +2 to −2 were calculated, in a supercell of 48 atoms whose images lie 9.6 Å apart. There, at one mean-value k-point, away from Γ, VASP relaxed 17 defect structures with PBEsol, and then, with r²SCAN+rVV10, the best at each charge that the defect held. A relaxation stops, often at its first step in the second functional, once it is predicted to gain under 4 meV more in the first or 8 meV in the second, and that gain is counted. One that runs out of steps may have up to 50 meV left. The size correction (after Kumagai and Oba) uses a static permittivity of 12.4 to 15.5 by axis.", "An electron that might trap itself beside it wasn't sought. Only the nearest neighbours are listed, so longer bonds may be left out.", "The remaining notes are on the crystal's structure and ground state.", "r²SCAN+rVV10 puts Cu's and Ag's filled d levels too high, so such a compound's gap is typically 0.6 to 1.1 eV too narrow, and can close."], "caution": "Some of these results are doubtful; see the notes after them.", "values": {"host_band_gap_eV": 2.31, "stable_charges": [0], "transition_levels": [], "formation_energy_with_fermi_level_at_valence_band_top_eV": {"0": -0.03}, "formation_energy_with_fermi_level_in_mid_gap_eV": -0.03, "growth_for_these_energies": {"favours_the_defect": "most", "chemical_potentials_from_elements_at_0_K_eV": {"Gd": -5.12, "La": -5.54}, "in_equilibrium_with": ["solid BaGdAgS₃ from Alexandria", "solid BaGdAgSe₃ (structure by analogy)"]}}, "structure": {"cell": {"a": 4.343, "b": 14.02, "c": 10.804}, "sites": [["Ag", "4c", 0, 0.4732, 0.25], ["Ba", "4c", 0, 0.7399, 0.25], ["La", "4a", 0, 0, 0], ["Se", "8f", 0, 0.3567, 0.0588], ["S", "4c", 0, 0.0755, 0.25]], "relaxed_in": "r²SCAN+rVV10", "starting_structure": "a calculated one from the Open Quantum Materials Database"}, "ground_state": {"method": "r²SCAN+rVV10", "program": "our DFT code", "energy_above_hull_meV_per_atom": 0, "magnetic_order": "none"}, "notes_on_the_results": {"notes": ["Aligned by the mean electrostatic potential, HSE06's valence-band top lies 0.33 eV below r²SCAN+rVV10's, and its conduction-band bottom 0.12 eV above r²SCAN+rVV10's, whose gap is 1.86 eV with the supercell's settings. Unless it is said below, a deep level stays put while those edges move, so its depth changes by that edge's shift.", "The defect is neutral at every Fermi level, with no level in the gap.", "At a charge of 0, it has 2 S at 2.83 Å, 4 Se at 2.94 Å and 4 Ag at 3.48 Å, where La had 2 S at 2.90 Å, 4 Se at 3.03 Å and 4 Ag at 3.49 Å.", "The 4f electrons of Gd are held in the core, so any band edge, level or trapping that they would bring is left out. But the competing phases have those electrons in the valence. So VASP repeated the finished supercell that way at a charge of 0, with the atoms held and seven more unpaired electrons, and likewise the ferromagnetic metal. That moved the formation energy by +0.15 eV at 0, which the energies here include. The change at 0 is taken to hold at a charge of +2 too, where Gd's own state is much the same. Much of the conduction-band bottom lies on La, whose 4f levels r²SCAN+rVV10 misplaces, so the defect's levels are less sure than usual.", "With the Fermi level at the valence-band top, the formation energy is 2.34 eV at a charge of +2. By these runs that charge is never stable, and in a larger cell the defect may not keep it.", "When neutral it costs about nothing, so it mixes freely with the host."]}, "run_times": {"this_property": ["Our DFT code, r²SCAN single point, 2 runs (12 atoms): 12 s (48 k-points) and 18 s (144 k-points) on 4 vCPUs (AMD EPYC).", "Our DFT code, r²SCAN single point with band energies (12 atoms, 48 k-points, bands at 52 k-points): 10 s on 16 vCPUs (AMD EPYC).", "Our DFT code, r²SCAN single point with band energies, 2 runs (12 atoms, 48 k-points): 13 s (bands at 16 k-points) and 14 s (bands at 8 k-points) on 4 vCPUs (AMD EPYC).", "Our DFT code, HSE06 single point with band energies (12 atoms, 48 k-points, bands at 2 k-points): 4.6 min on 16 vCPUs (Intel Xeon).", "Our DFT code, r²SCAN single point with band energies (12 atoms, 81 k-points, bands at 4 k-points): 21 s on 4 vCPUs (Intel Xeon).", "Our DFT code, r²SCAN DFPT Γ-point phonons, permittivity and Born charges with their ground state (12 atoms, 48 k-points, further k-points of its own for the field's response): 55 s on 16 vCPUs (AMD EPYC).", "pydefect, finite-size charge corrections, 18 runs: 2 to 5 s each on 4 vCPUs (AMD EPYC), summing to 46 s.", "Its runs, timed or not, include those on the perfect crystal, and any on an element, but not those behind its hull of competing phases."]}}